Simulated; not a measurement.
{"step": "SiH2Cl2* → SiH2Cl* + Cl*", "face": "CoSi₂(111)", "about": "Part of a network of reactions for the thermal atomic layer deposition of CoSi2 on itself. The slab was cut from the crystal at rev-vdW-DF2's lattice (a = 5.349 Å), and is 10.7 Å thick, with its lowest 50% of atoms held and Si outermost. In rev-vdW-DF2 it had the lowest surface energy of 18 endings of 9 low-index faces that aren't polar, each in its smallest cell, at chemical potentials midway between those of the film's equilibria with its two neighbouring solids. In rev-vdW-DF2's tests of this slab with Cl, CO and an adatom, a finer k-mesh than the energies' moved an energy of adsorption by up to 0.02 eV (1.6%), a wider cell (where the site was the same) by 0.01 eV (1.2%), and more held layers by 0.09 eV (7.5%), where the percentages are of those energies' mean size.", "method": "Plane-wave PAW DFT in our DFT code. rev-vdW-DF2 made the structures and vibrations, from starts that learned potentials proposed, and r²SCAN+rVV10, optB88-vdW and RPBE are single points on those structures. optB88-vdW is close kin to rev-vdW-DF2, so their agreement shows little, and RPBE has no dispersion, so it binds large fragments too weakly. A star marks what is adsorbed. Each fragment is alone in its cell on a clean face, where a film that grows is crowded and rough. Energies are electronic, with no zero-point energy unless they say so. The slab is Co36Si72, with its lowest 54 atoms held, in a cell of 1.12 nm² by 30 Å, with a dipole correction. Its k-mesh is 2×2 shifted for structures and 3×3 shifted for energies, which are extrapolated from a Gaussian smearing of 0.2 eV. Each energy had a search for lower electronic states. rev-vdW-DF2's also tested for a magnet, and the other methods have spin only where it found one. Wavenumbers are with the slab held still, so by the reduced mass the stretch of a bond to one of its atoms is too low, by up to about half where that atom is much the lighter. Reactants and products are each at their lowest found, and apart, from runs that aren't among those timed here. For a metal complex that any cycle doses, a whole silane, H2, O2, O3 and N2O, that is only among the forms in which it lands from the gas. Free molecules and solids were relaxed in rev-vdW-DF2 too, in cells and meshes of their own, and each method has one cutoff for them and the slab. Atoms count as bonded within 1.22 times the sum of their covalent radii plus 0.1 Å, and hollows of different stacking aren't told apart.", "search": "The learned potential PET-MAD began 18 scans and 40 guesses with the bonds half made, and refined the lowest, which it also tried at 24 other places. Another learned potential climbed from 32 copies of the lowest tops. DFT tried 3 of the lowest paths, and a lower one may exist. Moves between sites and conformers are taken to be faster than the step. One calculator jumped between all these structures, which is the likely cause of any warning on its trajectory's energy.", "known_errors": ["Against 15 barriers of small molecules on Ru, Rh, Ir and NiAl, derived from measurements (three are those of functionals that match molecular beams, one of them RPBE), the mean absolute error was 0.41 eV (46% of the mean size) in rev-vdW-DF2, 0.50 (55%) in r²SCAN+rVV10, 0.35 (39%) in optB88-vdW and 0.16 (18%) in RPBE. On average rev-vdW-DF2 put the 7 from the gas 0.56 eV (77%) too low, the 5 splittings on the surface 0.29 eV (31%) too low and the 3 recombinations 0.28 eV (22%) too high. In rev-vdW-DF2, 29 differences between them of over 0.2 eV (0.87 on average) were 58% off, and 86% had the right sign. So rev-vdW-DF2 missed our pass mark (0.2 eV and 25%, with differences under 50% off and 85% right in sign). RPBE met it. Trends between faces are barely tested. No measured case had a halogen, a precursor or a large ligand, or was on Mo or a silicide.", "A random 162 steps were searched again on PET-MAD alone, about three times as hard and from another seed. In rev-vdW-DF2 its top was over 0.1 eV lower (about 14% of a typical barrier) in 24, and that much higher in 11. Only 10 of the lower ones were converged saddles that lead to the products, and those were at most 0.5 eV lower.", "As a test of the program alone, VASP made r²SCAN+rVV10 single points on the same structures for 1099 steps of smaller fragments without spin. Its barriers differed from our DFT code's by a mean 0.004 eV (0.6% of their mean size), and by at most 0.03."], "outcome": "The top is a saddle that was converged on DFT's forces, with a negative curvature along its mode. DFT relaxations from its two sides gave the structures before and after it. Those could stop at 0.05 eV/Å, so either may be a shelf and no true minimum.", "top_above_the_reactants_eV": {"rev-vdW-DF2": 0.79, "r²SCAN+rVV10": 0.86, "optB88-vdW": 0.88, "RPBE": 1.01, "range": "0.22 eV, 25% of their mean size (0.09 eV without RPBE)"}, "top_above_the_free_molecule_eV": {"rev-vdW-DF2": 0.44, "r²SCAN+rVV10": 0.49, "optB88-vdW": 0.43, "RPBE": 1.19, "range": "0.76 eV, 119% of their mean size (0.06 eV without RPBE)", "signs": "agree"}, "reaction_energy_eV": {"rev-vdW-DF2": -0.74, "r²SCAN+rVV10": -0.97, "optB88-vdW": -0.59, "RPBE": -0.4, "range": "0.57 eV, 84% of their mean size (0.38 eV without RPBE)", "signs": "agree"}, "rates": {"about": "By transition-state theory, at kT/h over the highest in free energy of the top and the two sides, with no tunnelling, diffusion or count of equivalent paths. Where two fragments meet, a constant is per site, and is to be multiplied by both coverages. The adsorbate's atoms vibrate harmonically on a rigid slab, with imaginary modes and those under 50 cm⁻¹ raised to that, which understates the entropy of what is loosely bound.", "°C": [200, 300, 400], "forward": {"rev-vdW-DF2_zero_point_change_to_the_top_eV": -0.04, "rev-vdW-DF2_prefactor_over_the_top_at_300_°C_per_s": "7.5e+11", "log10_rate_constant_per_s": {"rev-vdW-DF2": [3.9, 5.3, 6.3], "r²SCAN+rVV10": [3.2, 4.7, 5.8], "optB88-vdW": [3.0, 4.5, 5.6], "RPBE": [1.5, 3.3, 4.6], "range": [2.4, 2.0, 1.7], "range_without_RPBE": [0.9, 0.8, 0.7]}}, "backward": {"rev-vdW-DF2_zero_point_change_to_the_top_eV": -0.01, "rev-vdW-DF2_prefactor_over_the_top_at_300_°C_per_s": "7.3e+12", "log10_rate_constant_per_s": {"rev-vdW-DF2": [-3.4, -0.5, 1.5], "r²SCAN+rVV10": [-6.4, -3.1, -0.7], "optB88-vdW": [-2.6, 0.1, 2.0], "RPBE": [-2.0, 0.6, 2.4], "range": [4.4, 3.7, 3.1], "range_without_RPBE": [3.8, 3.2, 2.7]}}, "from_the_gas": {"about": "Of an ideal gas that is trapped at every collision, and then either leaves or takes this step, on 15 sites a nm².", "collisions_per_site_and_s_at_10_Pa": [8000.0, 7300.0, 6700.0], "log10_chance_per_collision": {"rev-vdW-DF2": [-8.7, -7.7, -7.0], "r²SCAN+rVV10": [-9.3, -8.2, -7.4], "optB88-vdW": [-8.6, -7.7, -7.0], "RPBE": [-16.7, -14.3, -12.6], "range": [8.1, 6.6, 5.6], "range_without_RPBE": [0.7, 0.5, 0.4]}}}, "in_rev-vdW-DF2": {"apart": {"SiH2Cl2*": "no bond to the slab", "Cl*": "Cl to 1 Co and 1 Si", "SiH2Cl*": "Si to 1 Co and 1 Si"}, "along_the_path": {"before": {"eV_against_the_top_on_the_structures_mesh": -0.71, "parting_Si2–Cl5_Å": 2.06, "bonded": "no bond to the slab"}, "top": {"eV_against_the_top_on_the_structures_mesh": 0.0, "parting_Si2–Cl5_Å": 2.27, "bonded": "Cl to 1 Si"}, "after": {"eV_against_the_top_on_the_structures_mesh": -1.3, "parting_Si2–Cl5_Å": 3.4, "bonded": "Si to 1 Co and 2 Si; Cl to 1 Si"}}, "at_the_top": {"bonds_to_the_slab_Å": {"Cl5–Si(s)": [2.52]}, "own_bonds_Å": {"Cl1–Si2": 2.08, "Si2–H3": 1.49, "Si2–H4": 1.5, "Si2–Cl5": 2.27}, "bader_charge_e": -0.22, "bader_charges_e": {"Cl1": -0.73, "Si2": 2.42, "H3": -0.62, "H4": -0.62, "Cl5": -0.66}, "work_function_eV": {"clean": 5.15, "with_it": 5.38}, "largest_move_of_a_slab_atom_Å": 0.04, "wavenumbers_cm-1": "148i 14 34 45 111 144 183 259 471 526 647 779 884 1977 2163", "structure_Å": "Cl1 0.00 0.00 3.85; Si2 1.50 0.21 2.43; H3 2.84 0.21 3.08; H4 1.32 -1.08 1.68; Cl5 1.34 2.48 2.38; Si(s) 1.34 3.34 0.01"}}, "notes": ["SiH2Cl2* is taken as it lands from the gas, with no full bond from its Si to the slab. A form with one may be much lower, and may be the one in which it lands on another face.", "In RPBE the reactant lies above the free molecule at this structure, so that method's rates here mean little."], "run_times": ["a search for a fragment's poses with the learned potential PET-MAD (113 atoms): 356 s on 16 vCPUs (AMD EPYC).", "a search for a step's saddles with the learned potential PET-MAD (113 atoms): 1,212 s on 16 vCPUs (AMD EPYC).", "rev-vdW-DF2 search for a saddle and its ends in our DFT code, with the learned potential PET-MAD choosing the steps, 2 runs (113 atoms): 592 to 701 s each on 16 vCPUs (AMD EPYC).", "rev-vdW-DF2 relaxation of a slab in our DFT code (108 atoms): 32 s on 16 vCPUs (AMD EPYC).", "rev-vdW-DF2 single point on a slab in our DFT code, with a search for lower electronic states, 3 runs (108 to 113 atoms): 27 to 418 s each on 16 vCPUs (AMD EPYC).", "r²SCAN+rVV10 single point on a slab in our DFT code, with a search for lower electronic states, 2 runs (108 to 113 atoms): 159 to 166 s each on 16 vCPUs (AMD EPYC).", "optB88-vdW single point on a slab in our DFT code, with a search for lower electronic states, 2 runs (108 to 113 atoms): 43 to 54 s each on 16 vCPUs (AMD EPYC).", "RPBE single point on a slab in our DFT code, with a search for lower electronic states, 2 runs (108 to 113 atoms): 38 to 43 s each on 16 vCPUs (AMD EPYC).", "searches for saddles and their ends with a learned potential, and not DFT (113 atoms): 21 s on one shared H100.", "rev-vdW-DF2 force constants of an adsorbate by finite differences in our DFT code (113 atoms): 454 s on 16 vCPUs (AMD EPYC)."]}